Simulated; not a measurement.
{"formula": "Rb3CaMg2F9", "space_group": "P-3m1", "property": "relaxed structure and formation energy", "method": {"name": "r²SCAN", "program": "dft", "known_error": "On oxides and halides in our tests, it missed measured formation enthalpies by 0.07 eV per atom and volumes by 1% on average. Its competing phases and elements may have used any of our builds. Put on one zero, their energies agreed within 0.13 meV per atom in nine of ten, but about one magnetic run in fifty ended in another state."}, "notes": ["A learned potential took the relaxation's first steps, and DFT finished it. No distortion of lower symmetry was looked for, except any that an order of spins or orbitals brings, so the crystal may be unstable against one.", "The hull is built from a list of measured and predicted phases of these elements, in the same method. Most of those were relaxed by a learned potential and then loosely by DFT, which in a few left the potential's cell as it was.", "A label such as Rb1 counts that element's sites, in the structure's order.", "The formation energy is relative to bcc Rb, fcc Ca, hcp Mg and F₂ molecules.", "Our list of phases has no other structure of this formula, so none was compared.", "The gap of a halide in r²SCAN is typically 25 to 35% too narrow, by our tests."], "values": {"formation_energy_eV_per_atom": -3.607, "energy_above_hull_meV_per_atom": 3, "cohesive_energy_eV_per_atom": 4.65, "band_gap_eV": 8.07, "gap_is_direct": false, "least_direct_gap_eV": 8.15, "density_g_per_cm3": 3.92, "volume_Å3_per_atom": 14.59, "magnetic_order": "none", "dimensions_of_bonding": 3, "is_polar": false, "nearest_neighbours_Å": {"Mg–F": 2.0, "Ca–F": 2.23, "Rb–F": 2.93}, "neighbours": {"Rb1": "12 F (6 at 2.93 and 6 at 2.95 Å) [RbF₁₂ cuboctahedron]", "Rb2": "12 F (3 at 2.94, 6 at 2.95 and 3 at 3.01 Å) [RbF₁₂ cuboctahedron]", "Ca": "6 F at 2.23 Å [CaF₆ octahedron]", "Mg": "6 F (3 at 2.00 and 3 at 2.04 Å) [MgF₆ octahedron]", "F1": "2 Mg at 2.04 Å (180° apart) and 4 Rb (2 at 2.94 and 2 at 2.95 Å)", "F2": "1 Mg at 2.00 Å, 1 Ca at 2.23 Å and 4 Rb (1 at 2.93, 2 at 2.95 and 1 at 3.01 Å)"}, "shortest_distances_of_other_pairs_Å": {"Rb–Mg": 3.53, "Rb–Ca": 3.62}, "lowest_mixture_of_other_formulas": [{"formula": "Rb2CaMgF6", "space_group": "Fm-3m", "share_of_atoms": 0.667, "formation_energy_eV_per_atom": -3.644, "structure_is_from": "Alexandria"}, {"formula": "RbMgF3", "space_group": "Pm-3m", "share_of_atoms": 0.333, "formation_energy_eV_per_atom": -3.541, "structure_is_from": "the Materials Project"}], "energy_above_that_mixture_meV_per_atom": 3}, "structure": {"cell": {"a": 5.902, "c": 7.256}, "sites": [["Rb", "1a", 0, 0, 0], ["Rb", "2d", "1/3", "2/3", 0.331], ["Ca", "1b", 0, 0, 0.5], ["Mg", "2d", "1/3", "2/3", 0.8446], ["F", "3e", 0.5, 0, 0], ["F", "6i", 0.176, 0.824, 0.6818]], "relaxed_in": "r²SCAN", "before_relaxation": {"source": "a calculated one from the Alexandria database", "space_group": "P-3m1", "cell": {"a": 5.995, "c": 7.371}, "sites": [["Rb", "1a", 0, 0, 0], ["Rb", "2d", "1/3", "2/3", 0.3303], ["Ca", "1b", 0, 0, 0.5], ["Mg", "2d", "1/3", "2/3", 0.8431], ["F", "3e", 0.5, 0, 0], ["F", "6i", 0.1756, 0.8244, 0.6813]]}}, "notes_on_the_results": {"notes": ["Through its 6 F, Ca shares corners with 6 Mg. Through its 6 F, Mg shares corners with 3 Ca and 3 Mg (Mg–F–Mg 180°). That count leaves out Rb.", "The relaxed crystal is itself among the listed phases, one from Alexandria.", "No moments survive from a start with parallel spins.", "The band gap is indirect, from A to Γ. The least direct gap lies at Γ."]}, "run_times": {"relaxation_and_ground_state": ["The learned potential PET-MAD, first guess at the structure, which DFT may not use (15 atoms): 15 s on 4 vCPUs (Intel Xeon).", "r²SCAN single point, 2 runs (15 atoms): 21 s (4×4×4 k-mesh, spin-polarised) and 22 s (240 k-points) on 4 vCPUs (Intel Xeon).", "r²SCAN relaxation (15 atoms, 4×4×4 k-mesh, 4 steps): 26 s on 4 vCPUs (Intel Xeon).", "r²SCAN single point with band energies, 2 runs (15 atoms, 4×4×4 k-mesh): 13 s (bands at 6 k-points) and 25 s (bands at 39 k-points) on 4 vCPUs (Intel Xeon).", "Together these used 8.1 vCPU-minutes."]}}